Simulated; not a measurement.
{"material": "amorphous Si₆₄La₂₂Mg₈K₆ oxide", "nominal_atomic_percent": {"K": 2.21, "La": 8.09, "Mg": 2.94, "O": 63.24, "Si": 23.53}, "how_its_cells_were_made": "The learned potential PET-MAD-S 1.6 cooled 6 melts of about 98 atoms (starting temperature 3600 to 4400 K) at 79 to 97 K/ps, with its pressure corrected to DFT's, to 45% of their starting temperature, and then to 300 K in a few ps. VASP, in r²SCAN+rVV10 without spin, then relaxed each glass's atoms and volume at 0 K. Springs kept the hot anions from pairing. So fast a quench leaves more disorder than a real glass has, and the composition may really crystallise or unmix.", "cell": "Number 3 of 6. One cell's values scatter about the glass's.", "atoms_in_the_cell": {"K": 2, "La": 8, "Mg": 3, "O": 62, "Si": 23}, "structure": {"method": "A learned potential's quench, last relaxed in r²SCAN+rVV10 by our DFT code.", "cubic_cell_side_angstrom": 11.079, "positions_angstrom": {"K": [[6.4, 6.2, 10.54], [4.49, 3.65, 0.41]], "La": [[2.64, 10.2, 8.98], [8.84, 2.35, 8.39], [5.19, 6.48, 3.55], [4.94, 2.25, 3.51], [9.9, 10.08, 6.47], [5.9, 4.01, 6.45], [2.21, 4.6, 4.75], [0.81, 7.89, 2.95]], "Mg": [[7.45, 8.96, 3.94], [4.66, 0.08, 0.9], [7.97, 1.54, 0.58]], "O": [[6.29, 5.22, 1.89], [7.92, 0.74, 7.08], [7.34, 3.97, 3.98], [0.42, 4.15, 2.54], [10.94, 9.81, 2.33], [5.0, 6.28, 6.33], [9.55, 2.44, 10.76], [2.67, 1.12, 8.02], [3.52, 8.59, 2.53], [10.6, 0.4, 4.94], [8.14, 6.51, 6.59], [1.59, 7.48, 0.79], [2.71, 5.81, 2.5], [5.47, 8.93, 4.13], [9.7, 2.75, 4.16], [5.64, 10.68, 9.04], [10.71, 4.78, 0.15], [7.24, 4.73, 8.4], [5.87, 8.53, 1.43], [2.95, 9.59, 4.84], [5.12, 2.14, 8.14], [9.68, 8.06, 5.01], [7.86, 9.28, 8.16], [9.5, 10.8, 0.21], [1.39, 5.63, 8.48], [5.59, 8.15, 8.3], [0.95, 10.53, 10.32], [8.29, 9.39, 2.07], [10.06, 8.97, 9.52], [7.45, 7.0, 4.14], [3.35, 8.27, 7.17], [3.88, 9.59, 0.03], [0.75, 4.03, 6.48], [4.15, 6.89, 0.65], [3.56, 3.12, 6.33], [4.59, 4.4, 4.35], [7.06, 1.77, 9.86], [9.87, 5.03, 7.99], [8.86, 4.29, 1.86], [7.89, 10.54, 4.88], [3.2, 3.68, 8.87], [10.28, 6.5, 2.23], [6.06, 1.52, 5.31], [4.3, 11.06, 2.89], [7.62, 8.7, 10.68], [10.11, 0.33, 8.68], [9.22, 0.76, 2.54], [6.75, 2.65, 1.79], [0.59, 1.57, 2.88], [5.92, 10.21, 6.54], [1.08, 2.62, 0.48], [9.5, 5.31, 4.73], [4.47, 1.32, 10.56], [1.99, 7.15, 5.13], [1.12, 9.31, 6.76], [8.51, 6.88, 9.15], [0.26, 3.31, 9.08], [8.26, 3.48, 6.29], [2.56, 5.17, 10.83], [3.95, 6.22, 8.78], [2.78, 2.92, 2.62], [6.64, 10.99, 0.82]], "Si": [[4.11, 9.65, 3.7], [4.5, 7.17, 7.55], [8.78, 3.85, 4.83], [1.27, 2.79, 2.09], [7.1, 9.47, 0.92], [7.33, 4.08, 2.31], [2.61, 6.29, 0.96], [4.25, 8.44, 1.05], [9.61, 10.42, 1.81], [3.49, 2.45, 7.8], [5.62, 1.22, 9.44], [10.49, 10.53, 9.96], [10.32, 5.02, 1.72], [10.3, 1.32, 3.7], [2.26, 8.54, 5.94], [8.76, 6.74, 5.07], [8.42, 5.74, 7.98], [2.75, 5.2, 9.22], [8.55, 8.45, 9.39], [0.33, 4.51, 7.92], [6.26, 9.61, 7.98], [6.94, 0.29, 5.88], [10.93, 3.25, 10.68]]}}, "density": {"method": "The volume that VASP's r²SCAN+rVV10 gave after the learned potential's quench.", "known_error": "It was 4% from the measured density (root mean square) in 45 oxide glasses and dense films.", "g_per_cm3": 3.54}, "thermal_conductivity": {"method": "Calculated by the harmonic theory of Allen and Feldman, in r²SCAN+rVV10 without spin, by our plane-wave PAW DFT code. That relaxed the cell's atoms again at its volume, to 0.003 eV/Å, and found its force constants by perturbation theory, at 500 eV and Γ. They were interpolated to 4×4×4 wavevectors, with the long-ranged forces of the Born charges. A mode's diffusivity sums its couplings to the others by the heat flux, and we gave that sum's delta function a Gaussian's standard deviation of 1.3 meV, which is four spacings of the lower half of the modes. The modes have Bose–Einstein statistics, and the structure is frozen at every temperature. Anharmonicity, the long free paths of sound waves, any electrons' heat and a film's interfaces are left out.", "known_error": "It usually reads low, and it failed its check on films. For about 55 bulk oxide glasses at room temperature, it gave a median 0.8 of the measured value, and 0.65 to 1.1 for eight in ten. About a quarter of those were measured as diffusivities, which we multiplied by our own heat capacities. For 19 oxide and nitride films the median was 0.8 too, but that range was 0.5 to 1.6, and it predicted the changes between one laboratory's films no better than assuming none. In–Zn and In–Ga–Zn oxides read 0.45 to 0.75, and no oxide of Hf or Zr could be checked. Other temperatures are nearly unchecked, and the cold values can be much lower still, as Si₃N₄'s was at 100 K.", "at_300_k_w_per_m_k": 0.687, "along_x_y_and_z_at_300_k_w_per_m_k": [0.594, 0.741, 0.727], "by_temperature_w_per_m_k": {"100 K": 0.372, "150 K": 0.495, "200 K": 0.58, "250 K": 0.641, "300 K": 0.687, "400 K": 0.75, "500 K": 0.79, "600 K": 0.817}}, "dielectric_response": {"method": "Perturbation theory in r²SCAN+rVV10 by our DFT code, on a shifted 2×2×2 mesh, with the ions' part from the harmonic modes at Γ. One soft mode can dominate that part in a cell.", "known_error": "These weren't themselves checked against measurements. In 356 oxide cells both constants were a median 2% above those of a method in VASP, whose static constant erred by about 25% against measured oxides. That one was 1.6 to 1.8 times too high for five of nine films with much La or Zr, and only 0.4 to 0.6 of the four highest measured constants, those of Nb₂O₅, SrTa₂O₆, LaLuO₃ and a bismuth borate.", "electronic_dielectric_constant": 2.77, "static_dielectric_constant": 10.2, "mean_born_charges_e": {"K": 1.22, "La": 3.89, "Mg": 2.07, "O": -1.85, "Si": 3.25}}, "run_times": ["r²SCAN+rVV10 relaxation, perturbation theory with a field and Allen–Feldman sums in our DFT code (98 atoms): 481 s on 16 vCPUs (AMD EPYC)."]}